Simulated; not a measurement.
{"formula": "Ba2PdBr6", "space_group": "P2_1/c", "property": "refractive index and optical absorption", "method": {"name": "r²SCAN+rVV10 by independent particles, moved to HSE06's gap, without excitons, local fields, phonons or spin–orbit coupling", "program": "dft", "known_error": "In our tests on 54 crystals with direct gaps over 1.2 eV, it missed the refractive index measured below the gap by 3% on average, while Abbe numbers were about a quarter too high, and absorption near the edge was often only half the measured."}, "notes": ["The onsets share the error of HSE06's gap. In our tests on nine compounds of Pd, Pt or Ir without moments, none an oxide, fluoride or chloride, HSE06 missed the measured gap by 0.3 eV on average, either way.", "The remaining notes are on the crystal's structure and ground state.", "In our tests on compounds of Rh, Ir, Pd, Pt or Au with oxygen or a halogen, the gap in r²SCAN+rVV10 was typically 30 to 50% narrower than HSE06's, which may itself be too wide."], "values": {"refractive_index_at_long_wavelengths": 2.01, "electronic_permittivity": 4.05, "refractive_index_at_589_nm": 2.16, "refractive_index_at_589_nm_by_polarisation": {"along b": 2.03, "at 14° from a": 2.12, "at 48° from c": 2.32}, "birefringence_at_long_wavelengths": 0.174, "birefringence_at_589_nm": 0.29, "abbe_number": null, "onset_of_direct_absorption_at_1_per_μm_eV": 2.36, "onset_above_band_gap_eV": 0.05, "onset_of_direct_absorption_at_10_per_μm_eV": 2.42, "direct_absorption_at_589_nm_per_μm": 0, "efficiency_of_an_ideal_solar_cell_0.5_μm_thick_by_direct_absorption_percent": 9.0}, "structure": {"cell": {"a": 6.491, "b": 8.981, "c": 11.861, "beta": 123.39}, "sites": [["Ba", "4e", 0.1668, 0.1223, 0.7369], ["Pd", "2a", 0, 0, 0], ["Br", "4e", 0.1312, 0.1617, 0.4506], ["Br", "4e", 0.2785, 0.6469, 0.4597], ["Br", "4e", 0.3303, 0.0128, 0.241]], "relaxed_in": "r²SCAN+rVV10", "starting_structure": "a calculated one from the Alexandria database"}, "ground_state": {"method": "r²SCAN+rVV10", "program": "dft", "energy_above_hull_meV_per_atom": 21, "magnetic_order": "none"}, "notes_on_the_results": {"notes": ["Every transition is moved up by 1.07 eV, which makes the least direct gap 2.33 eV, as in HSE06. That is also its band gap, to within 0.02 eV.", "The transition across r²SCAN+rVV10's least direct gap, at Γ, is forbidden or nearly so: its Kane energy 2|p|²/m is under 0.01 eV. No transition at that point up to 3.0 eV higher has a mean Kane energy of 1 eV. But absorption is strong just above that gap, so the transition across the least direct gap doesn't describe the edge.", "The polarisations' onsets lie close together: their spread, from where one reaches 1 per μm to where all do, is 0.02 eV.", "Up to 9 eV, the mean ε₂, smoothed by 0.1 eV, has 5 peaks, of which the lowest in energy and the most prominent are 1.2 at 2.5 eV, 3.2 at 3.6 eV, 2.8 at 5.7 eV and 5.5 at 8.3 eV.", "The mean index doesn't rise from 656 nm to 486, where it is 2.11 and 1.83, so it has no Abbe number.", "Sunlight (AM1.5G) offers 8.8 mA/cm² above the band gap of 2.31 eV, of which a film 500 nm thick on a mirror, with no reflection at its front, absorbs 4.9. With only the radiative loss of a perfect absorber with that gap, a film's efficiency would be 9.0%."]}, "run_times": {"this_property": ["HSE06 single point with band energies (18 atoms, 36 k-points, bands at 7 k-points): 36 s on 32 vCPUs (Intel Xeon).", "r²SCAN+rVV10 single point with independent-particle optics (18 atoms, 36 k-points, 18-point k-mesh for the optics, 210 bands, k·p interpolation between the k-points): 61 s on 16 vCPUs (Intel Xeon).", "r²SCAN+rVV10 single point with independent-particle optics (18 atoms, 36 k-points, 1 k-point for the optics, 60 empty bands): 26 s on 16 vCPUs (Intel Xeon).", "Together these used 42 vCPU-minutes."]}}